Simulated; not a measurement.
{"formula": "LiMgSbO4", "space_group": "Imma", "property": "Bader charges", "method": {"name": "r²SCAN, with Bader's analysis of the density", "program": "our DFT code", "known_error": "In our tests on over 100 crystals, our DFT code's and VASP's mean charges of an element differed by 0.01 e in the median, and by about 0.3 e at most, in perchlorates, where our DFT code's match a calculation with all the electrons."}, "notes": ["Sites are numbered by element in the order of the structure's list, and are given only where an element's atoms differ by 0.05 e or more.", "A Bader charge is not an oxidation state: in a salt it's usually smaller, and in an alloy it also counts how the atoms share the space.", "Our own script averages the atoms' charges, and gives any maximum of the density on a bond between two like atoms of a non-metal or metalloid to those atoms.", "The values leave out spin–orbit coupling.", "The remaining notes are on the crystal's structure and ground state.", "The gap in r²SCAN is typically 20 to 30% too narrow, by our tests."], "values": {"mean_charges_e": {"Li": 0.91, "Mg": 1.75, "Sb": 2.98, "O": -1.41}, "charges_of_unlike_sites_e": {"O1": -1.45, "O2": -1.37}, "mean_basin_volumes_Å3": {"Li": 3.4, "Mg": 4.6, "Sb": 9.2, "O": 15.5}}, "structure": {"cell": {"a": 6.015, "b": 6.136, "c": 8.593}, "sites": [["Li", "4e", 0, 0.25, 0.6473], ["Mg", "4c", 0.25, 0.25, 0.25], ["Sb", "4a", 0, 0, 0], ["O", "8h", 0, 0.0199, 0.2249], ["O", "8i", 0.2249, 0.25, 0.0022]], "relaxed_in": "r²SCAN", "starting_structure": "a calculated one from the Alexandria database"}, "ground_state": {"method": "r²SCAN", "program": "our DFT code", "energy_above_hull_meV_per_atom": 22, "magnetic_order": "none"}, "run_times": {"this_property": ["Our DFT code, r²SCAN single point with Bader charges (14 atoms, 6×6×6 k-mesh): 22 s on 4 vCPUs (Intel Xeon)."]}}